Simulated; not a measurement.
{"formula": "BeZnGe2As4", "space_group": "I-42m", "property": "lattice thermal conductivity", "of": {"temperature_K": 300}, "method": {"name": "the phonons' Boltzmann equation with three-phonon, four-phonon and isotope scattering but none by electrons, and wave-like tunnelling between branches, on forces from r²SCAN", "program": "The DFT code, phono3py 4.13 and FourPhonon 1.3, with our own scripts for the force constants", "known_error": "In our test of r²SCAN near 300 K on 44 crystals that are bonded in three dimensions, it lay typically 13% above single crystals' measured values and 50% above polycrystals', and one in ten was off by a factor of 2. None of those was a metal or a magnet, or held hydrogen."}, "notes": ["Be and Zn are ordered here on sites with like surroundings, over which a real sample may mix them at random. The conductivity is the ordered model's. Scattering by disorder is left out, so the disordered alloy's may be several times lower, above all where it mixes unlike masses.", "The conductivity is a mean over directions, for the perfect lattice as it is at 0 K, whether or not that survives to this temperature.", "The force constants were fitted to the forces in 140 randomly displaced supercells, without the long-range forces of Born charges, which need a gap.", "In r²SCAN the crystal has no gap, or one of under 0.1 eV. Heat that electrons carry, which is most of a good metal's, is left out, and so is their scattering of phonons. In our test, InAs, InSb and black phosphorus, whose calculated gaps are under 0.1 eV, came within 13% of their measured conductivities. Cu, TiC and θ-TaN came within 15% of the lattice's part in published calculations that have that scattering, but W was 4 times as high. Al was about 2 to 3.5 times as high as published even without it. TiN, HfN, TaC and NbC, which were checked for their high values, were 4 to 9 times as high as published lattice parts.", "The strongest bonds set the cubic forces' share, which says little of a loosely held atom.", "The carriers' medians are weighted by the heat that each mode carries, and that of the free path needn't be the product of the other two. These medians follow whichever modes still carry the heat, so more scattering can raise them.", "Branches are counted from the lowest at each wavevector.", "The phonons' mesh has 1,210 wavevectors, and a listed mode's share of the heat is that of all its equivalent wavevectors together. The modes nearest Γ also stand for the longer waves that the mesh misses, so their shares, and those of the lowest frequencies, depend on the mesh.", "The grains' walls are taken to scatter every phonon. The values by axis within one grain have the bulk crystal's tunnelling.", "The heat capacity and the diffusivity too are the vibrations' alone.", "The supercells' electrons are smeared by 0.2 eV, which weakens any anomaly that comes from the Fermi surface.", "Wavevectors q are in the reciprocal axes of the conventional cell."], "caution": "The crystal's structure or ground state is in some doubt; see the notes after the results.", "structure": {"cell": {"a": 5.536, "c": 10.987}, "sites": [["Be", "2a", 0, 0, 0], ["Zn", "2b", 0, 0, 0.5], ["Ge", "4d", 0, 0.5, 0.25], ["As", "8i", 0.2367, 0.2367, 0.1157]], "relaxed_in": "r²SCAN", "starting_structure": "a calculated one from the Alexandria database"}, "values": {"conductivity_W_per_m_K": 29, "conductivity_by_axis_W_per_m_K": {"a": 31, "b": 31, "c": 24}, "isotopically_pure_conductivity_W_per_m_K": 30, "conductivity_in_100_nm_grains_W_per_m_K": 10, "conductivity_by_axis_within_one_100_nm_grain_W_per_m_K": {"a": 11, "b": 11, "c": 7.7}, "frequency_below_which_heat_is_carried_in_100_nm_grains_cm-1": {"50%": 80, "90%": 172}, "percent_of_heat_by_the_lowest_three_branches_in_100_nm_grains": 55, "lattice_thermal_diffusivity_mm2_per_s": 16, "isochoric_heat_capacity_MJ_per_m3_K": 1.76, "heat_carriers": {"median_free_path_nm": 250, "median_speed_km_per_s": 2.6, "median_lifetime_ps": 75, "percent_of_heat_capacity_that_carries_half_the_heat": 1.0}, "frequency_below_which_heat_is_carried_cm-1": {"50%": 53, "90%": 110}, "percent_of_heat_by_frequency_cm-1": {"0 to 20": 4, "20 to 40": 30, "40 to 60": 24, "60 to 80": 19, "80 to 100": 9, "100 to 120": 6, "120 to 140": 3, "140 to 160": 1, "over 160": 4}, "percent_of_heat_by_branch": {"1": 33, "2": 22, "3": 25, "4": 3, "5": 4, "6": 4, "7 to 24": 10}, "modes_that_carry_the_most_heat": [{"branch": 3, "at": "q = (1/11, 0, 0)", "equivalent_wavevectors": 4, "frequency_cm-1": 27, "speed_km_per_s": 4.8, "lifetime_ps": 480, "percent_of_heat": 5.7}, {"branch": 1, "at": "q = (1/11, 0, 1/5)", "equivalent_wavevectors": 8, "frequency_cm-1": 20, "speed_km_per_s": 2.5, "lifetime_ps": 860, "percent_of_heat": 4.8}, {"branch": 3, "at": "q = (0, 0, 1/5)", "equivalent_wavevectors": 2, "frequency_cm-1": 28, "speed_km_per_s": 4.6, "lifetime_ps": 470, "percent_of_heat": 2.9}, {"branch": 1, "at": "q = (1/11, 1/11, 0)", "equivalent_wavevectors": 4, "frequency_cm-1": 20, "speed_km_per_s": 2.6, "lifetime_ps": 920, "percent_of_heat": 2.6}, {"branch": 3, "at": "q = (1/11, 1/11, 0)", "equivalent_wavevectors": 4, "frequency_cm-1": 41, "speed_km_per_s": 5.1, "lifetime_ps": 180, "percent_of_heat": 2.1}, {"branch": 1, "at": "q = (1/11, 0, 0)", "equivalent_wavevectors": 4, "frequency_cm-1": 19, "speed_km_per_s": 3.4, "lifetime_ps": 350, "percent_of_heat": 2.0}, {"branch": 2, "at": "q = (1/11, 0, 0)", "equivalent_wavevectors": 4, "frequency_cm-1": 19, "speed_km_per_s": 3.4, "lifetime_ps": 320, "percent_of_heat": 1.9}, {"branch": 1, "at": "q = (1/11, 1/11, 1/5)", "equivalent_wavevectors": 8, "frequency_cm-1": 27, "speed_km_per_s": 2.6, "lifetime_ps": 330, "percent_of_heat": 1.8}], "heat_capacity_weighted_anharmonic_linewidth_percent_of_frequency": 0.39, "cubic_forces_at_classical_thermal_displacements_percent_of_harmonic": 16, "four_phonon_percent_of_heat_carrying_phonons_scattering": 8, "tunnelling_percent_of_conductivity": 0}, "ground_state": {"method": "r²SCAN", "program": "dft", "energy_above_hull_meV_per_atom": 15, "magnetic_order": "none"}, "notes_on_the_results": {"notes": ["The conductivity would be 9% higher without four-phonon scattering, and 1% lower in the relaxation-time approximation.", "Our own correction for the longest sound waves, which phono3py's mesh samples poorly, gives 12% of the conductivity.", "By the fitted force constants, the lowest optical mode at Γ is 87 cm⁻¹, moving the atoms mostly perpendicular to c, with 49% of its kinetic energy on As, 29% on Zn and 21% on Ge; and the lowest mode of the waves that double the cell, at q = (1/2, 1/2, 0), is 64 cm⁻¹, with 54% of its kinetic energy on As, 29% on Ge and 18% on Zn.", "A separate calculation of its harmonic spectrum, by frozen waves, found no imaginary mode at its own wavevectors.", "The remaining notes are on the crystal's structure and ground state.", "In r²SCAN, a gap as narrow as this crystal's is often half the real one, or less."]}, "run_times": {"this_property": ["Drawing of randomly displaced supercells: 1 s on 4 vCPUs (AMD EPYC).", "r²SCAN single point, 144 runs: from 11 s (24 atoms, 32 k-points) to 53 s (40 atoms, 60 k-points) on 16 vCPUs (AMD EPYC), summing to 54 min.", "phono3py and FourPhonon, phonon Boltzmann transport with three-phonon scattering and randomly sampled four-phonon processes, after a fit of force constants to given forces (8 atoms, 1,210 three-phonon q-points): 2.5 min on 16 vCPUs (AMD EPYC).", "Together these used 15 vCPU-hours."]}}